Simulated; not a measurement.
{"formula": "Hf4ZnPN2", "space_group": "P-6m2", "property": "orbital make-up of the electronic states", "method": {"name": "r²SCAN, with Löwdin's projections of the states", "program": "our DFT code", "known_error": "In our tests on 61 crystals, our DFT code and VASP agreed within 0.05 eV on a centre and 1 point on a share nine times in ten, but another choice of orbitals often changes a share by 10 to 60% of itself, and typically moves a centre by 0.1 eV, or by 0.3 for an early metal's d and 0.7 for a metal's p."}, "notes": ["Our DFT code projects the states on free atoms' orbitals, made orthogonal by Löwdin's method, and our own script averages over energy, so counts and shares are approximate.", "A shell's centre is the mean energy of the middle 80% of its filled states, over all its element's atoms, and its marks are the means around their 10% and 90% points. Its count includes its share of the bonds, so a formally empty shell has one too.", "What a shell has below the lowest energy that is counted, as in the 2s bands of N, O and F, is left out, so its count can be short.", "In our tests against measurement (in arXiv:1505.05245 and arXiv:2007.11150), r²SCAN put the d states of Zn and Cd 1.6 to 3.2 eV too high.", "Energies are from the Fermi level, and states are counted down to −12 eV, or −17 for Zn 3d. A shell may have gaps between its marks, so its centre is a mean and needn't be a level. Weight in a distant band can pull a mark far out, and the centre too.", "Densities of states are of both spins, and are converged to about 5%, except beside narrow peaks and in dips. Those at the Fermi level are averaged over about 0.1 eV, so beside a steep edge they take in its tail.", "The rest of the states lies in shells that aren't named, such as most elements' outer s, or in no orbital, as between the atoms. Most metals' empty p shells aren't projected on, so their neighbours' counts and shares take in part of that weight.", "These states are calculated without spin–orbit coupling, which would split Hf 5d."], "structure": {"cell": {"a": 3.295, "c": 12.81}, "sites": [["Hf", "2g", 0, 0, 0.3621], ["Hf", "2h", "1/3", "2/3", 0.1705], ["Zn", "1a", 0, 0, 0], ["P", "1d", "1/3", "2/3", 0.5], ["N", "2i", "2/3", "1/3", 0.2634]], "relaxed_in": "r²SCAN", "starting_structure": "a calculated one from the Open Quantum Materials Database"}, "values": {"filled_shells": {"Hf 5d": {"electrons_per_atom": 2.8, "centre_eV": -3.17, "lower_mark_eV": -6.9, "upper_mark_eV": -0.5}, "Zn 3d": {"electrons_per_atom": 9.9, "centre_eV": -6.92, "lower_mark_eV": -7.1, "upper_mark_eV": -6.7}, "P 3p": {"electrons_per_atom": 3.7, "centre_eV": -3.7, "lower_mark_eV": -6.1, "upper_mark_eV": -1.3}, "N 2p": {"electrons_per_atom": 4.1, "centre_eV": -5.64, "lower_mark_eV": -7.0, "upper_mark_eV": -4.0}}, "states_at_the_fermi_level_per_eV_per_atom": 0.22, "mean_states_per_eV_per_atom_in_ranges_from_the_fermi_level": {"−1.5 to 0 eV": 0.46, "−0.3 to 0 eV": 0.27, "0 to 0.3 eV": 0.19, "0 to 1.5 eV": 0.32}, "shares_at_the_fermi_level_percent": {"Hf 5d": 80, "N 2p": 5, "P 3p": 3, "Zn 3d": 1, "the rest": 11}, "states_at_the_fermi_level_per_eV_per_atom_of_its_element": {"Hf 5d": 0.35, "Zn 3d": 0.014, "P 3p": 0.053, "N 2p": 0.043}}, "ground_state": {"method": "r²SCAN", "program": "our DFT code", "energy_above_hull_meV_per_atom": 124, "magnetic_order": "none"}, "notes_on_the_results": {"notes": ["Within 1.5 eV of the Fermi level the density of states, per eV and atom and averaged over about 0.1 eV, is highest (1.05) at the lower end of that range. Within 1.5 eV of the Fermi level it is lowest (0.18) at +0.20 eV."]}, "run_times": {"this_property": ["Our DFT code, r²SCAN single point with density of states (8 atoms, 432 k-points, 2,645-point k-mesh for the density of states): 77 s on 4 vCPUs (Intel Xeon)."]}}